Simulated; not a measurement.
{"subject": "Diffusion of one Co adatom on bare TaC(100)", "series": ["Adatoms on bare TaC(100), in which the adatom changes", "Co adatoms on bare faces of compounds and semiconductors, in which the substrate changes"], "substrate": "The cell has Ta₃₆C₃₆ and one adatom, in 9.45 × 9.45 Å at 90°, and is 22.2 Å high. The slab was cut from the bulk crystal, with 4 atomic layers. The lowest 2 are held at the bulk's places. Its lattice constants are r²SCAN+rVV10's. The clean slab was relaxed in each semilocal method, also from one random shake, which found nothing lower by over 0.02 eV.", "method": {"r²SCAN+rVV10": "Plane-wave PAW in the DFT code, with a cutoff of 510 eV (the middle of a smooth one), 4 × 4 k-points shifted off Γ, Gaussian smearing of 0.15 eV extrapolated to zero, and a dipole correction. Spin is collinear, with a free moment. Each site and saddle is converged to 0.03 eV/Å on DFT's own forces, and each saddle's DFT curvature along its path is negative or nearly zero, unless a doubt says otherwise. Forces had an SCF tolerance of 1e-6 eV an atom, which is looser than the default. Each energy had the default, and the program's search for lower electronic states.", "rev-vdW-DF2": "Converged in the same way in the same cell, with a cutoff of 420 eV. Its points began at r²SCAN+rVV10's, and it had no search of its own for other sites or paths.", "RPBE": "Converged in the same way in the same cell, with a cutoff of 420 eV. Its points began at r²SCAN+rVV10's, and it had no search of its own for other sites or paths.", "search": "The learned potential PET-OMat-S v1.0.0, corrected to this case's 18 r²SCAN+rVV10 points, proposed the structures. From 6 unlike places it found 2 sites and traced 3 paths between sites. Exchange with the surface's atoms isn't covered. Every energy here is DFT's, but which sites a saddle joins, and the stability of each point in other directions, rest on that corrected potential.", "left_out": "The energies have no zero-point or thermal part, and no spin–orbit coupling. The cell is neutral, and the surface has no defects but those named."}, "known_errors": ["Against 87 measured barriers on flat faces, mostly of metals, r²SCAN+rVV10's median error is 26% (0.08 eV), more often too high than too low, which misses our mark of 20%. Between cases that share an adatom or a substrate and differ by over 0.1 eV, it has the right order in 169 of 186 pairs, with a mean error of 47% of the mean difference. The measurements have errors too, and those of different laboratories sometimes differ severalfold. Only 9 of them aren't on metals (Ge(001), Si(001), TiO2(110), graphene), and there the median error is 31% (0.09 eV), or 26% in PBEsol.", "Against 26 measured adsorption energies of metal atoms, nearly all on metals, r²SCAN+rVV10's median error is 26% (0.53 eV; always guessing the measured median gives 15%), and it binds too strongly in 21. That misses our mark of 10%.", "A harder search from other starts, begun on another potential, was made for 19 random cases of this sort (4 slower ones, on the less symmetric faces above all, had not ended, and may do worse). It changed 1 of 18 barriers by over 0.03 eV (+0.12 eV), and 3 more had a value in only one of the searches. Rearranged structures are only met by chance, and it met one over 0.1 eV below the usual search's lowest in 4 of those cases. In one its lowest site was 0.1 eV (3%) lower.", "Thicker or wider slabs of this sort weren't tried with an adatom."], "meanings": "An adsorption energy is from the clean slab and the free atom, and is negative where the atom binds. A barrier for hopping is the highest saddle on the lowest route that was found from the adatom's lowest site to a copy of it, less that site's energy. A structure counts as rearranged, and not as a site, if an atom of the slab has left its place, or if the adatom lies over 2 Å below where it would touch the slab from above (by covalent radii).", "energies_eV": {"barrier for hopping, in the easiest direction": {"r²SCAN+rVV10": 0.188, "rev-vdW-DF2": 0.099, "RPBE": 0.135}, "adsorption energy": {"r²SCAN+rVV10": -2.966, "rev-vdW-DF2": -3.536, "RPBE": -2.68}}, "agreement_between_methods": ["The barrier for hopping spans 0.089 eV among these 3 methods, or 63% of their mean size.", "The adsorption energy spans 0.856 eV among these 3 methods, or 28% of their mean size.", "They agree on the sign of each energy that more than one of them gives."], "rates_per_second": {"about": "At 25, 100, 250 and 400 °C, for crossing one copy of that saddle from the site that its barrier counts from, by transition-state theory with no tunnelling or recrossing. Every method takes r²SCAN+rVV10's prefactors, which treat the adatom alone, on a held slab, as a quantum harmonic oscillator. The prefactors haven't been checked against measurements, and an error of 0.1 eV in a barrier changes a rate 49-fold at 25 °C and 5.6-fold at 400 °C.", "hopping, in the easiest direction": {"prefactor": "9.3e11, 9.3e11, 9.2e11, 9.2e11 (from vibrations of 1.7, 1.8 and 7.6 THz at the site, and 4.6 and 5.5 THz across the saddle)", "note": "The barrier is under 3 kT from 250 °C in rev-vdW-DF2 and RPBE. The motion is then no longer by separate hops, and the rate is only a scale.", "r²SCAN+rVV10": "6.2e8, 2.7e9, 1.4e10, 3.6e10", "rev-vdW-DF2": "2.0e10, 4.3e10, 1.0e11, 1.7e11", "RPBE": "4.9e9, 1.4e10, 4.6e10, 9.0e10", "fastest_over_slowest": "32, 16, 7.2, 4.6"}}, "routes_in_r²SCAN+rVV10": {"barrier for hopping, in the easiest direction": "Routes of this height span the whole plane. On the corrected potential one of them has 3 moves, of 0.4, 1.4 and 1.4 Å, and advances by (3.2, 0.0) Å."}, "sites_and_saddles_in_r²SCAN+rVV10": {"lowest site": {"nearest_neighbours_A": "1 C at 1.82, 2 Ta at 2.81, 2 Ta at 3.03", "height_over_the_clean_slab's_outermost_atom_A": 1.71, "most_displaced_atom_of_the_slab": "C, by 0.10 Å", "adatom's_Bader_charge_e": -0.04, "adatom's_Hirshfeld_moment_muB": 2.21, "cell's_moment_muB": 2.11, "change_in_the_work_function_eV": 0.27, "atoms_around_the_adatom_A": "Co 0.00 0.00 0.00; C -0.20 0.00 -1.81; Ta 1.41 -1.60 -1.83; Ta 1.41 1.60 -1.83; Ta -1.78 -1.60 -1.85; Ta -1.78 1.61 -1.85; C 2.99 0.00 -1.74; C -0.18 -3.16 -1.72; C -0.18 3.17 -1.72; C -3.34 0.00 -1.71; Ta -0.18 0.00 -3.96"}, "saddle of the hop": {"energy_over_the_lowest_site_eV": 0.188, "nearest_neighbours_A": "1 C at 1.99, 2 Ta at 2.42", "height_over_the_clean_slab's_outermost_atom_A": 1.59, "most_displaced_atom_of_the_slab": "Ta, by 0.10 Å", "adatom's_Bader_charge_e": 0.0, "adatom's_Hirshfeld_moment_muB": 1.68, "cell's_moment_muB": 1.9, "change_in_the_work_function_eV": 0.08, "adatom's_rough_share_of_the_motion_along_the_path": 0.9, "atoms_around_the_adatom_A": "Co 0.00 0.00 0.00; C 0.00 1.30 -1.51; Ta 1.67 -0.32 -1.72; Ta -1.67 -0.32 -1.72; C 0.00 -1.88 -1.53; Ta -1.59 2.87 -1.76; Ta 1.59 2.87 -1.76; C 3.16 1.28 -1.59; C -3.16 1.28 -1.59; C -3.16 -1.88 -1.59; C 3.16 -1.88 -1.59; Ta 0.00 1.26 -3.86; C -1.58 -0.30 -3.83; C 1.59 -0.30 -3.83; Ta -1.58 -3.46 -1.76; Ta 1.58 -3.46 -1.76"}}, "clean_surface": {"work_function_eV": {"r²SCAN+rVV10": 3.59, "rev-vdW-DF2": 3.88, "RPBE": 3.41}, "top_layer's_d_band_centre_from_the_Fermi_level_eV": {"r²SCAN+rVV10": {"Ta": 0.7}}}, "free_atom": {"moment_muB": {"r²SCAN+rVV10": 3.0, "rev-vdW-DF2": 3.0, "RPBE": 3.0}}, "notes_on_the_results": {"doubts": ["The methods give the adatom unlike spins at its lowest site, with 2.2 μB in r²SCAN+rVV10, 0.0 μB in rev-vdW-DF2 and 0.6 μB in RPBE."]}, "run_times": ["r²SCAN+rVV10 relaxation of a clean slab (72 atoms): 499 s on 16 vCPUs (AMD EPYC).", "search for sites and paths on the learned potential PET-OMat-S v1.0.0 (73 atoms): 83 s on 8 vCPUs (Intel Xeon).", "r²SCAN+rVV10 single points that steer the search in the DFT code, 4 runs (73 atoms): 308 to 948 s each on 16 vCPUs (AMD EPYC, AMD EPYC 9755, Intel Xeon, Intel Xeon Platinum 8488C).", "search for sites and paths on the learned potential PET-OMat-S v1.0.0, corrected to the DFT points so far, 3 runs (73 atoms): 109 to 125 s each on 8 vCPUs (AMD EPYC, Intel Xeon).", "r²SCAN+rVV10 points that settle a minimum, and its search for lower states, in the DFT code, 2 runs (73 atoms): 2,164 to 13,148 s each on 16 vCPUs (Intel Xeon).", "r²SCAN+rVV10 points that settle a saddle, and its search for lower states, in the DFT code (73 atoms): 1,834 s on 16 vCPUs (AMD EPYC).", "r²SCAN+rVV10 single point of a clean slab, with the search for lower states, in the DFT code (72 atoms): 464 s on 16 vCPUs (AMD EPYC).", "r²SCAN+rVV10 states of a free atom in the DFT code (1 atoms): 152 s on 8 vCPUs (AMD EPYC).", "r²SCAN+rVV10 single points for the adatom's vibrations in the DFT code, 2 runs (73 atoms): 2,020 to 6,063 s each on 16 vCPUs (Intel Xeon).", "rev-vdW-DF2 relaxation of a clean slab, 2 runs (72 atoms): 44 to 298 s each on 16 vCPUs (AMD EPYC).", "rev-vdW-DF2 single point of a clean slab, with the search for lower states, in the DFT code (72 atoms): 289 s on 16 vCPUs (AMD EPYC).", "rev-vdW-DF2 states of a free atom in the DFT code (1 atoms): 109 s on 8 vCPUs (AMD EPYC).", "rev-vdW-DF2 points that settle a minimum, and its search for lower states, in the DFT code, 2 runs (73 atoms): 733 to 1,275 s each on 16 vCPUs (AMD EPYC, Intel Xeon).", "rev-vdW-DF2 points that settle a saddle, and its search for lower states, in the DFT code (73 atoms): 946 s on 16 vCPUs (AMD EPYC).", "RPBE relaxation of a clean slab, 2 runs (72 atoms): 25 to 300 s each on 16 vCPUs (AMD EPYC).", "RPBE single point of a clean slab, with the search for lower states, in the DFT code (72 atoms): 260 s on 16 vCPUs (AMD EPYC).", "RPBE states of a free atom in the DFT code (1 atoms): 30 s on 8 vCPUs (AMD EPYC).", "RPBE points that settle a minimum, and its search for lower states, in the DFT code, 2 runs (73 atoms): 1,265 to 4,884 s each on 16 vCPUs (AMD EPYC, Intel Xeon).", "RPBE points that settle a saddle, and its search for lower states, in the DFT code (73 atoms): 1,953 s on 16 vCPUs (AMD EPYC)."]}